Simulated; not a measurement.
{"subject": "A step of wet etching: the Si–Si bond of Si(OH)₃–SiF₃, attacked in water by HF, with 3 further water molecules", "context": "The cluster is a free molecule that stands for one site of silicon, with no lattice to hold it. The etchant is met in dilute HF. Clusters and etchants are crossed systematically, so this needn't be a workable etch, and one step's rate isn't a film's etch rate.", "cluster_smiles": "O[Si:1](O)(O)[Si:2](F)(F)F", "etchant_smiles": "[FH:3]", "numbered_atoms": "1 is the centre, 2 leaves it, and 3 or an atom like it attacks. Protons on N, O, S and halogens are free to move, so the names are of the starting forms.", "total_charge": 0, "method": {"search": "A learned potential (OrbMol-v2), with a correction for the solvent that we fitted to DFT, searched at random for the complexes, intermediates and saddles, with protons passing directly or by way of the other molecules. It kept only paths on which the named etchant breaks the named bond, though a water may bind the centre too, and which leave the cluster's other bonds whole. So an attack by another of the molecules, on another bond or on a capping group may be faster. Most of that search ran on a quicker network that we taught to copy the potential, which then refined the lowest. All structures are closed shells, so no path by way of radicals, or of the solid's own electrons and holes, was searched.", "structures_and_vibrations": "B3LYP-D4 in PySCF, in a C-PCM continuum of water with SMD's radii (but at least 2 Å for metals), then converged the lowest candidates, followed each saddle downhill to both its ends by relaxations in short steps, and gave the vibrations, by differences of its forces. Its basis is def2-SVP on H to F, and def2-TZVP on heavier atoms without the main groups' f functions, with diffuse functions on N, chalcogens and halogens. Every structure, vibration and energy here is from DFT or beyond. ", "energies": "Final energies are single points by PySCF, in the def2-TZVPD basis with density fitting, in SMD's continuum of water at 25 °C, with SMD18's radii for Br and I and at least 2 Å for each metal. Elements past Kr have def2's scalar-relativistic core potentials, and there is no other relativity, no spin–orbit coupling and no counterpoise correction. The second continuum is C-PCM, with 1.2 times the van der Waals radii (1.32 Å for H, and at least 2.4 Å for metals) and no surface tensions. The values in a vacuum are on the same structures. There most ions with two or more negative charges don't bind their last electrons, which only the basis holds in. CCSD(T) is a composite estimate of its basis limit in a vacuum, with ωB97M-V's solvation energy added: Hartree–Fock in quadruple zeta, MP2's correlation extrapolated from triple and quadruple zeta (both by PySCF), and Psi4's DLPNO-CCSD(T) less its local MP2 in triple zeta, with its normal cut-offs, but for a tight one on pairs and looser ones on triples. The bases are jun-cc-pV(n+d)Z for H, B to F and Al to Cl, cc-pwCVnZ for the d block, and aug-cc-pwCVnZ less its highest diffuse shell for the heavier p block, with core potentials from Cu on. The d block's outer cores and the heavier p block's d shells are correlated, and other cores are frozen. On 14 small reactions of ours, the local approximation was 0.014 eV (0.6% of their mean size) from canonical CCSD(T) on average, and at most 0.04 eV (3%), and bound every complex a little too weakly.", "charges_and_bond_orders": "Charges, Wiberg's bond orders (both in intrinsic atomic orbitals) and frontier levels are ωB97M-V's in SMD. Atoms are numbered by their lines in that point's own structure, and angles are in degrees.", "free_energies": "A free energy adds to each method's energy the zero-point and thermal terms of a rigid rotor and harmonic oscillator, with Grimme's free-rotor entropy for soft modes, at 1 mol/L. Each state is the lowest arrangement that was found for it, with no symmetry number or entropy of conformers, so values are for one bond. Changes of conformer and of hydrogen bonds, the moves of protons away from an intermediate's centre or within the reactants' and products' complexes, and a metal's uptake of water are all taken to be fast.", "barriers_and_rates": "The barrier is the largest rise in free energy along the path, from the separate reactants, their complex, or any intermediate that is reached before that rise's top. B3LYP-D4, with estimated thermal terms, judges which minima off the path are so reached. But where such a minimum seemed deep enough to raise the barrier, and its way in lay within about 30 kJ/mol of that top, ωB97M-V at 25 °C settles it for all methods. Every method's barrier is along the path that is lowest by ωB97M-V, which needn't be its own lowest. Rates are Eyring's, with no tunnelling or recrossing. The continuum is that of pure water at 25 °C at every temperature, which is a rough stand-in for a hot or concentrated bath, and its own entropy is counted in the energy. Bringing molecules together costs a gas's entropy here, so a barrier from the separate reactants probably grows too fast with temperature, by roughly 15 kJ/mol in 100 K, and these rates give no reliable activation energy."}, "known_errors": "These calculations missed their check against measurements, in every method. On 31 measured rates of molecules in water, ωB97M-V's barriers are 13 kJ/mol (17%) off on average, which is over a hundredfold in rate. It orders 49 of 53 clearly different pairs of molecules' rates rightly, but its differences are about as far off as the measured ones are large. Against 19 etch rates of Si, Ge and their compounds, each taken as one site's barrier, it's 27 kJ/mol (30%) off, and orders only 16 of 21 clear pairs rightly, so it doesn't predict selectivities. Its 22 activation energies are 30 kJ/mol (51%) too low on average. No molecule tested an oxidation, fluoride's attack on Si, or any bond of Si or Ge but Si–O, and nothing tested HfO₂, ZrO₂, a low-k film or any III–V compound but AlN. For Si–Si and Si–H bonds, ωB97M-V's barriers are 4 kJ/mol (5%) off on average against five etch rates of silicon, in baths with no oxidant. In our own tests, three new searches in place of the one, with an earlier and less thorough way of following them up, moved 102 barriers by 4 kJ/mol (6%) on average, 13 of them by over 10, and by at most 26. Converging and vibrating the structures again in a triple-zeta basis on every atom moved 21 smaller cases' barriers by 1.2 kJ/mol (1.4%) on average, and by at most 4. The forces leave out the grid's response. Adding it, on a finer grid, moved 34 structures' free energies by 0.3 kJ/mol on average (0.4% of a typical barrier), and by at most 3.", "separate_reactants": {"about": "The zero of every level is the cluster alone at 1 mol/L, and the etchant together with its waters at 1 mol/L, each in the continuum.", "cluster": {"centre": "Si2", "centre's_charge": 1.54, "centre's_neighbours": [{"atoms": "Si2–Si5", "group": "Si(F)(F)(F), which leaves", "length_ang": 2.335, "bond_order": 0.81, "charge": 1.6}, {"atoms": "Si2–O1", "group": "OH", "length_ang": 1.63, "bond_order": 0.78, "charge": -0.9, "hydrogen_bonds_accepted": 0, "angle_from_the_leaving_atom": 102}, {"atoms": "Si2–O3", "group": "OH", "length_ang": 1.631, "bond_order": 0.75, "charge": -0.91, "hydrogen_bonds_accepted": 0, "angle_from_the_leaving_atom": 111}, {"atoms": "Si2–O4", "group": "OH", "length_ang": 1.631, "bond_order": 0.75, "charge": -0.91, "hydrogen_bonds_accepted": 0, "angle_from_the_leaving_atom": 111}], "highest_filled_eV": -11.007, "lowest_empty_eV": 0.698}, "etchant_with_its_waters": {"molecules": "HF + 3 H₂O", "highest_filled_eV": -11.694}}, "mechanism": "associative: the centre takes a new group, and the bond breaks afterwards", "lowest_path_found": [{"point": "the reactants' complex", "molecules": "Si₂H₃O₃F₃ + HF + 3 H₂O", "free_energy_at_25_C_kJ_per_mol": {"ωB97M-V": 16.9, "PBE0-D3(BJ)": 10.3, "r²SCAN-D4": 9.1, "LC-ωPBE-D3(BJ)": 15.5, "ωB97M-V in C-PCM": 18.8}, "energy_without_thermal_terms_by_ωB97M-V_kJ_per_mol": -35.8, "centre": "Si2", "centre's_charge": 1.51, "centre's_neighbours": [{"atoms": "Si2–Si5", "group": "Si(F)(F)(F), which leaves", "length_ang": 2.334, "bond_order": 0.82, "charge": 1.62}, {"atoms": "Si2–O1", "group": "OH", "length_ang": 1.651, "bond_order": 0.7, "charge": -0.89, "hydrogen_bonds_accepted": 1, "angle_from_the_leaving_atom": 109}, {"atoms": "Si2–O3", "group": "OH", "length_ang": 1.62, "bond_order": 0.81, "charge": -0.93, "hydrogen_bonds_accepted": 0, "angle_from_the_leaving_atom": 105}, {"atoms": "Si2–O4", "group": "OH", "length_ang": 1.619, "bond_order": 0.79, "charge": -0.92, "hydrogen_bonds_accepted": 0, "angle_from_the_leaving_atom": 107}]}, {"point": "saddle 1", "what": "Between the two ends of its descents, Si2–F9 forms, H19 moves from O11 to O10 and H20 moves from F9 to O11.", "unstable_mode_per_cm": "110i", "that_mode_mostly_changes": ["Si2–F9", "F9–H20"], "free_energy_at_25_C_kJ_per_mol": {"ωB97M-V": 31.9, "PBE0-D3(BJ)": 36.3, "r²SCAN-D4": 27.5, "LC-ωPBE-D3(BJ)": 35.7, "ωB97M-V in C-PCM": 44.0}, "energy_without_thermal_terms_by_ωB97M-V_kJ_per_mol": -30.9, "centre": "Si2", "centre's_charge": 1.51, "centre's_neighbours": [{"atoms": "Si2–Si5", "group": "Si(F)(F)(F), which leaves", "length_ang": 2.316, "bond_order": 0.81, "charge": 1.57}, {"atoms": "Si2–O1", "group": "OH", "length_ang": 1.667, "bond_order": 0.69, "charge": -0.88, "hydrogen_bonds_accepted": 1, "angle_from_the_leaving_atom": 118}, {"atoms": "Si2–O3", "group": "OH", "length_ang": 1.653, "bond_order": 0.73, "charge": -0.91, "hydrogen_bonds_accepted": 0, "angle_from_the_leaving_atom": 118}, {"atoms": "Si2–O4", "group": "OH", "length_ang": 1.675, "bond_order": 0.68, "charge": -0.93, "hydrogen_bonds_accepted": 0, "angle_from_the_leaving_atom": 97}, {"atoms": "Si2–F9", "group": "F", "length_ang": 2.092, "bond_order": 0.23, "charge": -0.64, "hydrogen_bonds_accepted": 1, "angle_from_the_leaving_atom": 73}], "other_changing_bonds": [{"atoms": "F9–H20", "length_ang": 1.421, "bond_order": 0.2}, {"atoms": "O10–H19", "length_ang": 1.4, "bond_order": 0.27}, {"atoms": "O11–H19", "length_ang": 1.077, "bond_order": 0.56}, {"atoms": "O11–H20", "length_ang": 1.037, "bond_order": 0.62}]}, {"point": "intermediate 1", "what": "an adduct", "molecules": "Si₂H₃O₃F₄⁻ + H₃O⁺ + 2 H₂O", "free_energy_at_25_C_kJ_per_mol": {"ωB97M-V": 9.2, "PBE0-D3(BJ)": 14.7, "r²SCAN-D4": 11.0, "LC-ωPBE-D3(BJ)": 17.2, "ωB97M-V in C-PCM": 21.0}, "energy_without_thermal_terms_by_ωB97M-V_kJ_per_mol": -60.3, "centre": "Si2", "centre's_charge": 1.61, "centre's_neighbours": [{"atoms": "Si2–Si5", "group": "Si(F)(F)(F), which leaves", "length_ang": 2.422, "bond_order": 0.71, "charge": 1.45}, {"atoms": "Si2–O1", "group": "OH", "length_ang": 1.677, "bond_order": 0.7, "charge": -0.91, "hydrogen_bonds_accepted": 0, "angle_from_the_leaving_atom": 85}, {"atoms": "Si2–O3", "group": "OH", "length_ang": 1.704, "bond_order": 0.62, "charge": -0.87, "hydrogen_bonds_accepted": 1, "angle_from_the_leaving_atom": 91}, {"atoms": "Si2–O4", "group": "OH", "length_ang": 1.691, "bond_order": 0.65, "charge": -0.89, "hydrogen_bonds_accepted": 1, "angle_from_the_leaving_atom": 89}, {"atoms": "Si2–F9", "group": "F", "length_ang": 1.711, "bond_order": 0.5, "charge": -0.65, "hydrogen_bonds_accepted": 0, "angle_from_the_leaving_atom": 177}]}, {"point": "saddle 2", "what": "Between the two ends of its descents, Si2–Si5 breaks.", "unstable_mode_per_cm": "106i", "that_mode_mostly_changes": ["Si2–Si5"], "free_energy_at_25_C_kJ_per_mol": {"ωB97M-V": 33.7, "PBE0-D3(BJ)": 43.6, "r²SCAN-D4": 42.8, "LC-ωPBE-D3(BJ)": 53.4, "ωB97M-V in C-PCM": 47.0}, "energy_without_thermal_terms_by_ωB97M-V_kJ_per_mol": -33.8, "centre": "Si2", "centre's_charge": 1.83, "centre's_neighbours": [{"atoms": "Si2–Si5", "group": "Si(F)(F)(F), which leaves", "length_ang": 2.949, "bond_order": 0.36, "charge": 1.17}, {"atoms": "Si2–O1", "group": "OH", "length_ang": 1.64, "bond_order": 0.76, "charge": -0.9, "hydrogen_bonds_accepted": 0, "angle_from_the_leaving_atom": 87}, {"atoms": "Si2–O3", "group": "OH", "length_ang": 1.669, "bond_order": 0.67, "charge": -0.87, "hydrogen_bonds_accepted": 1, "angle_from_the_leaving_atom": 78}, {"atoms": "Si2–O4", "group": "OH", "length_ang": 1.653, "bond_order": 0.71, "charge": -0.88, "hydrogen_bonds_accepted": 1, "angle_from_the_leaving_atom": 86}, {"atoms": "Si2–F9", "group": "F", "length_ang": 1.643, "bond_order": 0.56, "charge": -0.62, "hydrogen_bonds_accepted": 0, "angle_from_the_leaving_atom": 175}]}, {"point": "intermediate 2", "what": "an intermediate with the bond broken and a new group on the centre", "molecules": "SiH₃O₃F + SiF₃⁻ + H₃O⁺ + 2 H₂O", "free_energy_at_25_C_kJ_per_mol": {"ωB97M-V": -0.9, "PBE0-D3(BJ)": 10.3, "r²SCAN-D4": 9.9, "LC-ωPBE-D3(BJ)": 24.9, "ωB97M-V in C-PCM": 13.2}, "energy_without_thermal_terms_by_ωB97M-V_kJ_per_mol": -65.9, "centre": "Si2", "centre's_charge": 2.01, "centre's_neighbours": [{"atoms": "Si2–Si5", "group": "Si(F)(F)(F), which leaves", "length_ang": 4.079, "bond_order": 0, "charge": 1.06}, {"atoms": "Si2–O1", "group": "OH", "length_ang": 1.618, "bond_order": 0.79, "charge": -0.93, "hydrogen_bonds_accepted": 0, "angle_from_the_leaving_atom": 51}, {"atoms": "Si2–O3", "group": "OH", "length_ang": 1.647, "bond_order": 0.7, "charge": -0.88, "hydrogen_bonds_accepted": 1, "angle_from_the_leaving_atom": 83}, {"atoms": "Si2–O4", "group": "OH", "length_ang": 1.612, "bond_order": 0.79, "charge": -0.93, "hydrogen_bonds_accepted": 0, "angle_from_the_leaving_atom": 90}, {"atoms": "Si2–F9", "group": "F", "length_ang": 1.604, "bond_order": 0.63, "charge": -0.58, "hydrogen_bonds_accepted": 0, "angle_from_the_leaving_atom": 156}]}, {"point": "saddle 3", "what": "Between the two ends of its descents, H22 moves from O12 to Si5.", "unstable_mode_per_cm": "848i", "that_mode_mostly_changes": ["O12–H22", "Si5–H22"], "free_energy_at_25_C_kJ_per_mol": {"ωB97M-V": -5.2, "PBE0-D3(BJ)": 2.0, "r²SCAN-D4": -4.4, "LC-ωPBE-D3(BJ)": 13.0, "ωB97M-V in C-PCM": -0.3}, "energy_without_thermal_terms_by_ωB97M-V_kJ_per_mol": -55.2, "note": "By ωB97M-V, with the thermal terms, it lies under a neighbouring minimum, and so is no barrier from that side.", "centre": "Si2", "centre's_charge": 2.01, "centre's_neighbours": [{"atoms": "Si2–Si5", "group": "Si(F)(F)(F), which leaves", "length_ang": 4.28, "bond_order": 0, "charge": 1.3}, {"atoms": "Si2–O1", "group": "OH", "length_ang": 1.612, "bond_order": 0.8, "charge": -0.93, "hydrogen_bonds_accepted": 0, "angle_from_the_leaving_atom": 54}, {"atoms": "Si2–O3", "group": "OH", "length_ang": 1.617, "bond_order": 0.78, "charge": -0.92, "hydrogen_bonds_accepted": 0, "angle_from_the_leaving_atom": 65}, {"atoms": "Si2–O4", "group": "OH", "length_ang": 1.636, "bond_order": 0.73, "charge": -0.89, "hydrogen_bonds_accepted": 1, "angle_from_the_leaving_atom": 106}, {"atoms": "Si2–F9", "group": "F", "length_ang": 1.61, "bond_order": 0.62, "charge": -0.59, "hydrogen_bonds_accepted": 0, "angle_from_the_leaving_atom": 146}], "other_changing_bonds": [{"atoms": "Si5–H22", "length_ang": 1.873, "bond_order": 0.49}, {"atoms": "O12–H22", "length_ang": 1.178, "bond_order": 0.41}]}, {"point": "the products' complex", "molecules": "SiH₃O₃F + SiHF₃ + 3 H₂O", "free_energy_at_25_C_kJ_per_mol": {"ωB97M-V": -126.2, "PBE0-D3(BJ)": -101.2, "r²SCAN-D4": -121.2, "LC-ωPBE-D3(BJ)": -105.4, "ωB97M-V in C-PCM": -127.2}, "energy_without_thermal_terms_by_ωB97M-V_kJ_per_mol": -182.2, "centre": "Si2", "centre's_charge": 1.99, "centre's_neighbours": [{"atoms": "Si2–Si5", "group": "SiH(F)(F)(F), which leaves", "length_ang": 3.973, "bond_order": 0, "charge": 1.84}, {"atoms": "Si2–O1", "group": "OH", "length_ang": 1.633, "bond_order": 0.76, "charge": -0.92, "hydrogen_bonds_accepted": 0}, {"atoms": "Si2–O3", "group": "OH", "length_ang": 1.615, "bond_order": 0.79, "charge": -0.94, "hydrogen_bonds_accepted": 0}, {"atoms": "Si2–O4", "group": "OH", "length_ang": 1.62, "bond_order": 0.78, "charge": -0.93, "hydrogen_bonds_accepted": 0}, {"atoms": "Si2–F9", "group": "F", "length_ang": 1.612, "bond_order": 0.61, "charge": -0.59, "hydrogen_bonds_accepted": 0}]}], "barrier": {"at_25_C_kJ_per_mol": {"ωB97M-V": 33.7, "PBE0-D3(BJ)": 43.6, "r²SCAN-D4": 43.1, "LC-ωPBE-D3(BJ)": 53.4, "ωB97M-V in C-PCM": 47.0}, "range_over_the_methods_kJ_per_mol": 19.7, "that_range_as_percent_of_ωB97M-V's_barrier": 58, "by_ωB97M-V_it_runs": "from the separate reactants to saddle 2", "its_parts_by_ωB97M-V_kJ_per_mol": {"energy_in_a_vacuum": -9.9, "the_continuum": -23.9, "zero_point_energy": 13.3, "thermal_enthalpy": -2.2, "minus_T_times_entropy": 56.5}, "the_same_rise_by_the_structures'_B3LYP-D4_kJ_per_mol": 41.1}, "rates": [{"celsius": 25, "barrier_by_ωB97M-V_kJ_per_mol": 33.7, "log10_of_the_rate_per_second_with_1_mol_per_L_of_etchant": {"ωB97M-V": 6.9, "PBE0-D3(BJ)": 5.2, "r²SCAN-D4": 5.2, "LC-ωPBE-D3(BJ)": 3.4, "ωB97M-V in C-PCM": 4.6}, "log10_of_the_dilute_rate_constant_from_the_separate_reactants_by_ωB97M-V_L_per_mol_s": 6.9}, {"celsius": 80, "barrier_by_ωB97M-V_kJ_per_mol": 44.7, "log10_of_the_rate_per_second_with_1_mol_per_L_of_etchant": {"ωB97M-V": 6.3, "PBE0-D3(BJ)": 4.8, "r²SCAN-D4": 4.9, "LC-ωPBE-D3(BJ)": 3.3, "ωB97M-V in C-PCM": 4.3}}], "other_minima": [{"point": "intermediate 3", "what": "an adduct", "molecules": "Si₂H₄O₃F₄ + 3 H₂O", "free_energy_at_25_C_kJ_per_mol": {"ωB97M-V": 0.5, "PBE0-D3(BJ)": 5.3, "r²SCAN-D4": -0.2, "LC-ωPBE-D3(BJ)": 3.4, "ωB97M-V in C-PCM": 7.3}, "energy_without_thermal_terms_by_ωB97M-V_kJ_per_mol": -63.5, "centre": "Si2", "centre's_charge": 1.55, "centre's_neighbours": [{"atoms": "Si2–Si5", "group": "Si(F)(F)(F), which leaves", "length_ang": 2.34, "bond_order": 0.79, "charge": 1.55}, {"atoms": "Si2–O1", "group": "OH₂", "length_ang": 1.862, "bond_order": 0.4, "charge": -0.73, "hydrogen_bonds_accepted": 0, "angle_from_the_leaving_atom": 93}, {"atoms": "Si2–O3", "group": "OH", "length_ang": 1.657, "bond_order": 0.73, "charge": -0.91, "hydrogen_bonds_accepted": 0, "angle_from_the_leaving_atom": 119}, {"atoms": "Si2–O4", "group": "OH", "length_ang": 1.668, "bond_order": 0.7, "charge": -0.88, "hydrogen_bonds_accepted": 1, "angle_from_the_leaving_atom": 117}, {"atoms": "Si2–F9", "group": "F", "length_ang": 1.719, "bond_order": 0.48, "charge": -0.64, "hydrogen_bonds_accepted": 0, "angle_from_the_leaving_atom": 87}]}], "net_reaction": {"about": "That bond's reaction with the neutral reagent, between separate molecules in the continuum with no explicit water, each at 1 mol/L but for water, which is pure. Against eight measured equilibria, ωB97M-V's net reactions are 28 kJ/mol (109%) too favourable for the four in which HF replaces a borate's OH, and 6 (47%) off on average for the rest. Against the NBS tables (Wagman et al., J. Phys. Chem. Ref. Data 11, Suppl. 2, 1982), ωB97M-V in SMD hydrates a lone HF 14 kJ/mol (43%) too weakly, and a water 4 kJ/mol (16%) too strongly, which by itself makes the side with HF too high.", "smiles": "F + O[Si](O)(O)[Si](F)(F)F >> F[SiH](F)F + O[Si](O)(O)F", "free_energy_at_25_C_kJ_per_mol": {"ωB97M-V": -172.8, "PBE0-D3(BJ)": -153.5, "r²SCAN-D4": -170.5, "LC-ωPBE-D3(BJ)": -158.1, "CCSD(T)": -173.7, "ωB97M-V in C-PCM": -173.6}, "energy_without_thermal_terms_by_ωB97M-V_kJ_per_mol": -162.4}, "other_saddles_or_held_points": {"about": "These are the structures' own B3LYP-D4 energies, with no thermal terms, above the reactants' complex. None is on the paths above.", "list": [{"between": ["intermediate 3", "intermediate 1"], "is_a_saddle": true, "energy_kJ_per_mol": 3.3, "changing_bonds_ang": ["O–H 1.17", "O–H 1.25"]}, {"between": ["intermediate 3", "intermediate 2"], "is_a_saddle": true, "energy_kJ_per_mol": 41.1, "changing_bonds_ang": ["O–H 1.47", "Si–Si 3.05", "O–H 1.05"]}]}, "starts_in_the_search": 8787, "series": ["Si(OH)₃ bound to a substituted Si, in which what changes is the group that leaves", "Si(OH)₃–SiF₃ with each etchant"], "structures_ang": {"the separate cluster": ["O 1.363 -0.586 1.087", "Si 0.091 0.315 0.614", "O -1.207 0.254 1.600", "O 0.373 1.918 0.498", "Si -0.400 -0.591 -1.482", "F 0.739 -0.324 -2.577", "F -1.744 0.005 -2.119", "F -0.609 -2.180 -1.470", "H 1.799 -0.452 1.944", "H -1.542 -0.602 1.909", "H 1.137 2.242 -0.004"], "the reactants' complex": ["O -1.646 0.488 -0.863", "Si -0.949 0.601 0.630", "O -0.923 -0.811 1.424", "O 0.480 1.331 0.412", "Si -2.235 2.015 1.969", "F -2.302 3.527 1.435", "F -3.766 1.554 2.095", "F -1.713 2.134 3.480", "F 0.013 -2.909 0.212", "O 0.054 -0.439 -2.892", "O 2.781 -0.065 0.352", "O 1.550 -1.895 -1.250", "H -2.507 0.046 -0.950", "H -0.589 -1.647 0.993", "H 1.340 0.833 0.419", "H 0.751 -2.442 -0.497", "H 0.524 0.302 -3.306", "H -0.580 -0.025 -2.266", "H 3.071 -0.416 1.210", "H 3.549 0.411 -0.005", "H 2.069 -1.253 -0.701", "H 1.028 -1.338 -1.903"], "saddle 1": ["O -0.477 -0.929 -1.296", "Si -1.285 0.526 -1.195", "O -1.384 1.418 -2.583", "O -2.856 -0.044 -1.083", "Si -1.230 1.656 0.826", "F -0.056 1.208 1.832", "F -2.551 1.541 1.747", "F -1.036 3.247 0.666", "F 0.619 1.373 -1.023", "O 2.019 -1.328 1.728", "O 2.601 0.426 0.080", "O -0.417 -2.249 1.140", "H 0.477 -0.868 -1.456", "H -0.562 1.868 -2.832", "H -3.192 -0.582 -1.817", "H 3.167 0.021 -0.601", "H 1.982 -0.943 2.618", "H 1.108 -1.703 1.552", "H 2.326 -0.335 0.790", "H 1.761 0.814 -0.388", "H -0.523 -1.907 0.223", "H -0.491 -3.213 1.069"], "intermediate 1": ["O -0.683 1.159 -2.963", "Si -0.961 0.882 -1.333", "O -1.365 -0.678 -0.780", "O -0.689 2.061 -0.152", "Si 1.395 0.323 -1.256", "F 2.125 -0.040 0.164", "F 2.381 1.496 -1.811", "F 1.854 -0.950 -2.165", "F -2.611 1.310 -1.472", "O -0.660 -1.333 1.649", "O -0.186 1.063 2.384", "O 1.605 -2.547 1.527", "H -1.453 1.452 -3.478", "H -2.314 -0.884 -0.824", "H -1.447 2.644 0.022", "H 0.738 1.202 2.643", "H -0.440 -0.396 2.032", "H -0.945 -1.154 0.691", "H 2.135 -1.908 1.017", "H -0.286 1.513 1.509", "H 1.589 -3.353 0.986", "H 0.218 -1.861 1.608"], "saddle 2": ["O -0.667 0.869 -3.221", "Si -1.014 0.594 -1.642", "O -0.991 -0.963 -1.041", "O -0.850 1.792 -0.515", "Si 1.870 0.110 -1.263", "F 2.251 -1.501 -1.323", "F 2.543 0.437 0.239", "F 3.111 0.691 -2.196", "F -2.643 0.740 -1.806", "O -0.722 -1.242 1.601", "O -1.672 1.075 2.074", "O 1.711 -1.179 2.353", "H 0.263 0.874 -3.489", "H -1.800 -1.477 -1.215", "H 0.048 2.098 -0.318", "H -2.635 1.091 2.198", "H -1.131 -0.333 1.879", "H -0.749 -1.234 0.598", "H 2.170 -0.622 1.693", "H -1.511 1.472 1.188", "H 2.150 -2.044 2.309", "H 0.269 -1.249 1.897"], "intermediate 2": ["O -0.983 0.873 -2.638", "Si -2.000 0.854 -1.380", "O -2.012 -0.603 -0.613", "O -1.796 1.991 -0.255", "Si 2.029 0.217 -1.448", "F 2.362 -1.332 -0.850", "F 2.336 1.018 0.015", "F 3.530 0.481 -2.124", "F -3.446 1.126 -2.018", "O -0.746 -0.862 1.722", "O 0.161 1.560 1.597", "O 1.242 -2.395 1.431", "H -0.025 0.678 -2.419", "H -1.982 -1.418 -1.142", "H -1.084 1.909 0.428", "H 0.269 2.129 2.376", "H -0.361 0.078 1.797", "H -1.264 -0.857 0.864", "H 1.687 -2.117 0.603", "H 1.034 1.512 1.153", "H 0.994 -3.324 1.297", "H 0.057 -1.519 1.603"], "saddle 3": ["O 1.502 0.390 -0.938", "Si 1.888 0.937 0.528", "O 1.090 2.288 0.915", "O 1.656 -0.154 1.727", "Si -1.892 1.400 -1.425", "F -1.192 1.638 -2.897", "F -1.171 2.656 -0.595", "F -3.355 2.102 -1.705", "F 3.450 1.323 0.535", "O -0.960 -0.892 2.366", "O 0.654 -2.147 -1.262", "O -1.652 -1.345 -0.118", "H 1.221 -0.550 -1.079", "H 0.273 2.512 0.427", "H 2.206 -0.952 1.771", "H 1.180 -2.816 -0.794", "H -1.430 -0.140 2.758", "H -0.029 -0.592 2.263", "H 0.589 -2.461 -2.178", "H -0.832 -1.737 -0.531", "H -1.422 -1.172 0.856", "H -1.775 -0.289 -0.623"], "the products' complex": ["O -3.728 -0.772 -0.351", "Si -2.323 0.057 -0.437", "O -1.485 -0.603 -1.649", "O -1.511 0.164 0.961", "Si 0.873 2.037 0.846", "F 0.330 1.947 -0.647", "F -0.244 2.865 1.641", "F 2.118 3.041 0.830", "F -2.708 1.579 -0.803", "O 0.040 -1.921 1.490", "O 2.739 0.556 -0.565", "O 0.983 -1.465 -1.059", "H -4.411 -0.480 0.271", "H 1.159 0.805 1.545", "H -0.981 -0.634 1.250", "H 1.365 -2.140 -1.640", "H -0.423 -2.769 1.563", "H 0.458 -1.927 0.596", "H 3.523 0.300 -0.053", "H 3.090 1.012 -1.347", "H 1.677 -0.766 -0.952", "H -0.543 -0.888 -1.492"], "intermediate 3": ["O -0.209 -0.053 -1.262", "Si 0.778 -1.153 -0.129", "O 1.823 -1.343 -1.400", "O -0.609 -2.059 0.072", "Si 1.142 0.577 1.404", "F 0.492 0.288 2.850", "F 0.589 2.040 1.020", "F 2.701 0.834 1.722", "F 1.699 -2.146 0.929", "O -2.375 1.061 -0.397", "O -2.729 -0.840 1.497", "O 1.207 1.796 -2.460", "H -1.069 0.388 -0.929", "H 2.609 -1.872 -1.197", "H -0.478 -2.847 0.622", "H 2.153 1.583 -2.408", "H -2.174 1.933 -0.024", "H -2.602 0.485 0.379", "H -2.007 -1.346 1.065", "H -2.384 -0.616 2.376", "H 1.117 2.637 -1.982", "H 0.326 0.652 -1.748"]}, "run_times": ["search by a learned potential (OrbMol-v2) plus a model of solvation, 3 runs (11 to 22 atoms): 85 to 1,002 s each on 16 vCPUs (AMD EPYC, Intel Xeon).", "convergence of saddles, with the descents to their ends, by B3LYP-D4 in C-PCM water, in PySCF, 5 runs (22 atoms): 535 to 818 s each on 8 vCPUs (AMD EPYC, Intel Xeon).", "relaxation of the lowest candidates by B3LYP-D4 in C-PCM water, in PySCF, 5 runs (22 atoms): 273 to 694 s each on 8 vCPUs (AMD EPYC, Intel Xeon).", "vibrations by B3LYP-D4 in C-PCM water, in PySCF, 8 runs (22 atoms): 433 to 698 s each on 16 vCPUs (AMD EPYC, Intel Xeon).", "def2-TZVPD single points in PySCF, in four functionals in SMD water, and in ωB97M-V also in C-PCM and a vacuum, 14 runs (2 to 22 atoms): 11 to 886 s each on 4 vCPUs (AMD EPYC, Intel Xeon).", "relaxation of the lowest candidates by B3LYP-D4 in C-PCM water, in PySCF, 5 runs (2 to 11 atoms): 12 to 205 s each on 4 vCPUs (AMD EPYC).", "vibrations by B3LYP-D4 in C-PCM water, in PySCF, 5 runs (2 to 11 atoms): 7 to 321 s each on 4 vCPUs (AMD EPYC, Intel Xeon).", "search by a learned potential (OrbMol-v2) plus a model of solvation, 3 runs (2 to 8 atoms): 11 to 142 s each on 4 vCPUs (AMD EPYC)."]}